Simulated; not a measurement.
{"conductor": "NiAl (CsCl type)", "grain_boundary": "asymmetric 52.2° boundary (3 -4 0)/(2 -11 10) (Σ75)", "guest": "O", "series": ["O at the asymmetric 52.2° boundary (3 -4 0)/(2 -11 10) (Σ75) of NiAl (CsCl type)", "1.63 guests per nm² at the asymmetric 52.2° boundary (3 -4 0)/(2 -11 10) (Σ75) of NiAl (CsCl type)"], "method_of_the_energies": "Plane-wave PAW DFT in our DFT code, at 0 K, without vibrations or spin–orbit coupling. The periodic cell has 306 atoms, and two boundaries about 15 Å apart, which an inversion makes alike. r²SCAN relaxed its atoms (to 0.015 eV/Å, on a coarser mesh, and without the program's test for saddles) and its third vector. The energies are single points on a mesh of 18 k-points in the whole zone, in a single layer along the normal, with a Gaussian smearing of 0.15 eV extrapolated to none, and with the search for lower electronic states on. Those in PBEsol and RPBE are on r²SCAN's structures, scaled evenly to each method's own bulk volume. The plane waves fade out smoothly around 540 eV in r²SCAN, 510 eV in PBEsol and 510 eV in RPBE. The segregation energy is the mean cost of moving a guest to the boundary from the perfect crystal, so a negative one favours the boundary. In the perfect crystal the guest is taken as an added atom, and has the lowest of 1 form that r²SCAN relaxed, in holes that a learned potential proposed. That cell is fixed, and has 144 sites and 84 k-points. Any of the host's formula units that are gained or lost count at the bulk's energy. The clean boundary has the same cutoffs and k-points.", "method_of_the_resistance": "Landauer transmission at zero bias between two semi-infinite perfect crystals, from plane-wave PAW DFT in our DFT code, in r²SCAN, PBEsol and LAK (the meta-GGA of Lebeda, Aschebrock and Kümmel), all on one structure. The junction's potential comes from a slab of 468 atoms, with about 15 Å or more of each crystal, k-points that span 38 Å or more, a Gaussian smearing of 0.1 eV and no search for lower electronic states. Each crystal's potential comes from a bulk run of its own. The plane waves fade out smoothly around 540 eV in r²SCAN, 510 eV in PBEsol and 570 eV in LAK. The conductance per area, G, is averaged over the electrons' energies at 300 K, with the atoms at rest, and is summed over 50 inequivalent k-points in r²SCAN, on a fixed mesh of 12×8. With G₁ and G₂ the perfect crystals' ballistic conductances, the specific resistance is 1/G − (1/G₁ + 1/G₂)/2, a formula that takes the arriving electrons' directions to be randomised. 1 fΩ m² is 10⁻¹⁵ Ω m². The junction is one boundary of the periodic cell, cut midway to the next on each side, and not relaxed again. The program's second, refined self-consistent run was left out.", "structure_found_by": "The clean boundary is the lowest that r²SCAN relaxed after a search on learned potentials. Each of its repeats was given 2 guests. 4 independent searches, and one more from their best, made 5,945 trials on the learned PET-MAD-XS, many with annealing, that varied the guests' places and the host's atoms. The learned PET-MAD ranked the best, and another learned potential annealed the lowest again. r²SCAN relaxed 20 candidates, and this is the lowest that ended soundly, as the relaxation's mesh ranked them. No larger repeat was tried, and the search kept the boundary to a layer about 10 Å thick. The host could rebuild, so the added resistance includes any change of the host's own form, and the segregation energy any gain that the clean boundary's search had missed.", "tests": "For three lone O and C atoms at such boundaries in Ru and Cu, finer meshes at the boundary changed the segregation energy by at most 0.025 eV (2.5%). A finer sum over k-points, with 15 Å of each crystal in place of 11, changed the added resistance by at most 3% of itself. Thicker grains weren't tested with a guest. Without one, grains about 1.7 times as thick changed the resistance by 7% in MoSi2, by 4% in Cu and by under 2% in seven other conductors. On 15 ordered grain boundaries in 11 conductors, 25 Å of each crystal in the slab changed the resistance by at most 0.5%. As a second code, SIESTA with TBtrans repeated 21 of our smaller general boundaries and faults in PBEsol, on the same structures and by the same formula. Of those, 9 had guests, and all were drawn at random. Our DFT code's whole resistance differed from SIESTA's by a median 0.9%, and by at most 19%.", "lab_check": "We found no usable measurement of what a known amount of an impurity adds to a boundary's resistance. On elemental metals' clean boundaries this method missed its lab check, as in earlier studies, since real polycrystals resisted up to several times as much. These energies haven't been compared with measurements.", "geometry": {"chosen": "At random, from the boundaries with unlike planes on the two sides that fit a small periodic cell, are turned by over 15° and lie over 10° from a symmetric one, leaving out those near Σ3 to Σ11. It stands for a general boundary, but isn't a draw from a real film's.", "lower grain": {"plane": "(3 -4 0)", "along_x": "[0 0 -1]"}, "upper grain": {"plane": "(2 -11 10)", "along_x": "[-1 -2 -2]"}, "disorientation_deg": 52.2, "that_smallest_equivalent_rotation's_axis_from_the_boundary's_normal_deg": 90, "sigma": 75, "largest_strain_of_either_grain_in_the_plane_percent": 0.0, "r²SCAN_lattice_constants_A": [2.864, 2.864, 2.864]}, "doubts": ["Some of these results are doubtful; see the notes after them."], "guests_per_nm2": 1.63, "resistance": {"r²SCAN": {"specific_resistance_fOhm_m2": 0.875, "conductance_per_fOhm_m2": 0.542, "perfect_crystal's_ballistic_conductance_per_fOhm_m2": {"lower grain": 1.03, "upper grain": 1.04}, "percent_of_channels_reflected": {"lower grain": 47.2, "upper grain": 47.6}, "percent_that_must_reflect_for_want_of_a_channel_at_the_same_wavevector_of_this_cell": {"lower grain": 4.0, "upper grain": 4.0}, "change_in_the_resistance_on_every_other_k_point_percent": 1.2}, "PBEsol": {"specific_resistance_fOhm_m2": 0.832, "conductance_per_fOhm_m2": 0.5559, "perfect_crystal's_ballistic_conductance_per_fOhm_m2": {"lower grain": 1.03, "upper grain": 1.04}, "percent_of_channels_reflected": {"lower grain": 46.0, "upper grain": 46.4}, "percent_that_must_reflect_for_want_of_a_channel_at_the_same_wavevector_of_this_cell": {"lower grain": 3.0, "upper grain": 4.0}, "change_in_the_resistance_on_every_other_k_point_percent": 1.0}, "LAK": {"specific_resistance_fOhm_m2": 0.938, "conductance_per_fOhm_m2": 0.5237, "perfect_crystal's_ballistic_conductance_per_fOhm_m2": {"lower grain": 1.02, "upper grain": 1.04}, "percent_of_channels_reflected": {"lower grain": 48.9, "upper grain": 49.4}, "percent_that_must_reflect_for_want_of_a_channel_at_the_same_wavevector_of_this_cell": {"lower grain": 4.0, "upper grain": 5.0}, "change_in_the_resistance_on_every_other_k_point_percent": 1.5}}, "its_range_across_methods_as_percent_of_their_mean": 12.1, "resistivity_that_one_such_boundary_across_a_line_every_10_nm_would_add_uOhm_cm": {"r²SCAN": 8.75, "PBEsol": 8.32, "LAK": 9.38}, "the_clean_boundary": {"r²SCAN_energy_J_m2": 1.31, "specific_resistance_fOhm_m2": {"r²SCAN": 0.723, "PBEsol": 0.689, "LAK": 0.778}}, "added_resistance": {"fOhm_m2": {"r²SCAN": 0.152, "PBEsol": 0.143, "LAK": 0.161}, "as_percent_of_the_clean": {"r²SCAN": 21.0, "PBEsol": 20.8, "LAK": 20.6}, "agreement": "Every method has the resistance rise.", "fOhm_m2_on_every_other_k_point": {"r²SCAN": 0.159, "PBEsol": 0.149, "LAK": 0.169}}, "the_boundary": {"about": "In r²SCAN, against the perfect crystal with as many atoms. An atom is disturbed if its dozen or so nearest neighbours lie, as a root mean square, over 0.25 Å from their places on either side, where one of the wrong element counts as missing. Those counts, the distances and the holes are of the host's atoms alone. A guest's neighbours reach to 1.25 times its shortest bond to another element, allowing for the atoms' sizes.", "guests": [{"height_over_the_boundary's_plane_A": -0.3, "neighbours_A": [["Al", 1.79], ["Al", 1.82], ["Al", 1.84]], "Voronoi_volume_A3": 12.5}, {"height_over_the_boundary's_plane_A": -0.4, "neighbours_A": [["Al", 1.82], ["Al", 1.82], ["Al", 1.86]], "Voronoi_volume_A3": 12.0}], "the_guest_in_the_bulk": {"sort": "an added atom", "neighbours_A": [["Al", 1.76], ["Al", 1.77], ["Ni", 1.92], ["Ni", 1.93]], "Voronoi_volume_A3": 8.4}, "host's_atoms_gained_by_each_repeat": -4, "with_the_guests": {"repeat's_area_A2": 123.0, "excess_volume_A3_per_A2": 0.48, "disturbed_atoms_per_nm2": 43.1, "thickness_of_their_layer_A": 6.0, "change_in_pairs_within_2.67_A_per_nm2": {"Al–Al": 3.3, "Al–Ni": -32.5, "Ni–Ni": 12.2}, "shortest_distances_A": {"Al–Al": {"here": 2.57, "in_the_bulk": 2.86}, "Al–Ni": {"here": 2.27, "in_the_bulk": 2.48}, "Ni–Ni": {"here": 2.35, "in_the_bulk": 2.86}}, "roomiest_hole's_distance_to_its_atoms_A": {"here": 2.57, "in_the_bulk": 1.6}}, "clean": {"repeat's_area_A2": 123.0, "excess_volume_A3_per_A2": 0.29, "disturbed_atoms_per_nm2": 44.7, "thickness_of_their_layer_A": 6.8, "change_in_pairs_within_2.67_A_per_nm2": {"Al–Al": 7.3, "Al–Ni": -33.3, "Ni–Ni": 17.1}, "shortest_distances_A": {"Al–Al": {"here": 2.61, "in_the_bulk": 2.86}, "Al–Ni": {"here": 2.27, "in_the_bulk": 2.48}, "Ni–Ni": {"here": 2.38, "in_the_bulk": 2.86}}, "roomiest_hole's_distance_to_its_atoms_A": {"here": 2.08, "in_the_bulk": 1.6}}}, "structure": {"repeat_in_the_plane_A": [[8.5913, 0.0, 0.0], [-2.8638, 14.3188, 0.0]], "lower_crystal": {"fills_the_heights_below_A": -0.143, "vectors_A": [[-2.8638, 0.0, 0.0], [0.0, -14.3188, 0.0], [0.0, -4.0093, 0.5728]], "atoms_A": [["Ni", 4.296, 12.314, 0.286], ["Al", 2.864, 14.319, 0.0]]}, "atoms_between_A": [["Al", 5.719, -0.001, -0.006], ["Al", 0.0, 0.0, 0.0], ["Al", 2.872, 0.001, 0.006], ["Ni", 4.298, 12.299, 0.131], ["Ni", 1.43, 12.304, 0.132], ["Ni", -1.42, 12.304, 0.134], ["Al", 2.859, 10.296, 0.468], ["Al", 0.007, 10.295, 0.482], ["Al", 5.74, 10.294, 0.483], ["Ni", 4.288, 8.288, 0.86], ["Ni", -1.425, 8.292, 0.862], ["Ni", 1.433, 8.281, 0.868], ["Al", 5.722, 6.303, 1.157], ["Al", 2.858, 6.295, 1.159], ["Al", -0.003, 6.3, 1.162], ["Ni", 4.293, 4.291, 1.506], ["Ni", 1.412, 4.289, 1.509], ["Ni", 7.158, 4.308, 1.517], ["Al", 5.736, 2.309, 1.863], ["Al", 2.854, 2.303, 1.869], ["Al", -0.011, 2.309, 1.872], ["Ni", 7.164, 0.285, 1.999], ["Ni", 1.434, 0.282, 2.028], ["Ni", 4.297, 0.31, 2.051], ["Al", 5.741, 12.579, 2.138], ["Al", 2.853, 12.601, 2.159], ["Al", 0.02, 12.589, 2.175], ["Ni", 4.267, 10.592, 2.42], ["Ni", 1.445, 10.591, 2.462], ["Ni", -1.399, 10.578, 2.466], ["Al", 5.708, 8.589, 2.845], ["Al", 2.859, 8.592, 2.869], ["Al", 0.017, 8.59, 2.873], ["Ni", 4.277, 6.586, 3.164], ["Ni", 1.428, 6.596, 3.173], ["Ni", 7.149, 6.615, 3.175], ["Al", 2.839, 4.58, 3.471], ["Al", 5.718, 4.593, 3.474], ["Al", -0.012, 4.602, 3.513], ["Ni", 4.311, 2.596, 3.919], ["Ni", 1.398, 2.615, 3.978], ["Ni", 7.148, 2.648, 3.992], ["Al", 0.012, 0.603, 4.038], ["Al", 5.74, 0.624, 4.061], ["Al", 2.85, 0.576, 4.075], ["Ni", 4.322, 12.917, 4.081], ["Ni", -1.429, 12.84, 4.125], ["Ni", 1.451, 12.912, 4.185], ["Al", 5.681, 10.847, 4.358], ["Al", 2.896, 10.88, 4.427], ["Al", 0.089, 10.838, 4.469], ["Ni", -1.444, 8.845, 4.866], ["Ni", 4.256, 8.894, 4.948], ["Ni", 1.472, 8.863, 4.984], ["Al", 5.661, 6.916, 5.156], ["Al", 2.883, 6.889, 5.175], ["Al", -0.037, 6.889, 5.194], ["Ni", 4.262, 4.86, 5.387], ["Ni", 1.451, 4.965, 5.423], ["Ni", 7.091, 4.931, 5.424], ["Al", 2.86, 2.827, 5.893], ["Al", 0.021, 2.916, 6.042], ["Ni", 7.278, 0.869, 6.067], ["Al", 3.002, 13.192, 6.075], ["Al", 5.731, 13.12, 6.085], ["Ni", 1.42, 0.784, 6.089], ["Al", 5.681, 2.751, 6.094], ["Ni", 4.211, 0.692, 6.128], ["Al", -0.072, 12.995, 6.159], ["Ni", -1.506, 11.047, 6.174], ["Ni", 4.363, 11.105, 6.361], ["Ni", 1.679, 11.229, 6.404], ["Al", 5.711, 9.231, 6.961], ["Al", -0.059, 9.142, 6.974], ["Ni", 1.46, 7.123, 7.099], ["Al", 2.841, 9.282, 7.115], ["Ni", 6.975, 7.179, 7.143], ["Ni", 4.21, 7.297, 7.222], ["Al", 5.583, 5.237, 7.322], ["Al", 2.869, 5.008, 7.509], ["Al", -0.112, 5.379, 7.635], ["O", 2.82, 3.197, 7.716], ["O", -0.004, 3.572, 7.761], ["Ni", 0.058, 11.263, 8.111], ["Ni", 4.05, 12.732, 8.159], ["Al", -2.289, 11.756, 8.201], ["Al", 1.583, 13.188, 8.223], ["Ni", 5.848, 0.977, 8.243], ["Al", 8.372, 0.396, 8.255], ["Ni", -0.828, 13.798, 8.309], ["Al", 3.319, 1.566, 8.367], ["Al", 7.227, 2.99, 8.765], ["Ni", 4.926, 3.482, 8.798], ["Ni", -0.392, 7.498, 9.237], ["Ni", 6.644, 5.507, 9.313], ["Ni", 4.13, 5.973, 9.314], ["Al", 5.694, 7.846, 9.316], ["Al", 1.857, 6.699, 9.371], ["Ni", 3.314, 8.647, 9.477], ["Al", 0.894, 9.476, 9.546], ["Ni", -1.627, 9.982, 9.676], ["Al", 4.473, 10.778, 9.736], ["Ni", 2.127, 11.52, 9.911], ["Al", -0.319, 12.225, 10.142], ["Ni", 5.834, 12.978, 10.166], ["Al", 3.477, 13.619, 10.227], ["Ni", 3.94, -0.015, 10.283], ["Al", 1.59, 0.608, 10.405], ["Ni", 7.808, 1.292, 10.481], ["Al", 5.439, 1.877, 10.57], ["Al", 0.763, 3.196, 10.796], ["Ni", 3.11, 2.509, 10.801], ["Al", 4.608, 4.47, 11.017], ["Ni", 6.98, 3.801, 11.019], ["Al", -0.201, 5.817, 11.056], ["Ni", 2.229, 5.113, 11.154], ["Al", 3.64, 7.153, 11.397], ["Ni", 5.98, 6.492, 11.415], ["Ni", 1.234, 7.839, 11.42], ["Al", -1.128, 8.468, 11.486], ["Ni", 5.099, 9.139, 11.506], ["Al", 2.676, 9.841, 11.654], ["Ni", 0.255, 10.514, 11.801], ["Al", -2.176, 11.188, 11.866], ["Ni", 4.022, 11.895, 11.96], ["Al", 1.639, 12.558, 12.096], ["Ni", -0.786, 13.225, 12.247], ["Al", 5.448, 13.901, 12.341], ["Ni", 5.938, 0.254, 12.406], ["Al", 3.566, 0.873, 12.538], ["Ni", 1.209, 1.552, 12.635], ["Al", 7.421, 2.212, 12.741], ["Ni", 5.042, 2.864, 12.823], ["Al", 2.651, 3.543, 12.939], ["Ni", 0.29, 4.256, 12.968], ["Al", 6.472, 4.885, 13.124], ["Ni", 4.069, 5.544, 13.211], ["Al", 1.68, 6.251, 13.258], ["Ni", -0.708, 6.904, 13.33], ["Al", 5.487, 7.602, 13.47], ["Ni", 3.078, 8.276, 13.516], ["Al", 0.71, 8.917, 13.636], ["Ni", -1.68, 9.59, 13.712], ["Al", 4.532, 10.244, 13.791], ["Ni", 2.154, 10.915, 13.893], ["Al", -0.243, 11.565, 14.028], ["Ni", 5.955, 12.217, 14.128], ["Al", 3.578, 12.905, 14.222], ["Ni", 1.209, 13.553, 14.325], ["Al", -1.191, 14.218, 14.437], ["Ni", 7.898, 0.589, 14.53], ["Al", 5.49, 1.244, 14.626], ["Ni", 3.108, 1.906, 14.716], ["Al", 0.713, 2.62, 14.781], ["Ni", 6.917, 3.27, 14.89]], "upper_crystal": {"fills_the_heights_above_A": 14.938, "vectors_A": [[-8.5913, 0.0, 0.0], [2.8638, -14.3188, 0.0], [3.8184, 1.3364, 0.1909]], "atoms_A": [["Ni", -1.675, 3.27, 14.89], ["Al", -4.061, 3.938, 14.986]]}}, "notes_on_the_results": {"doubts": ["The host has changed its form, which the added resistance includes. With the guests taken out again, r²SCAN relaxes it to 1.07 eV a repeat above the clean form, where it has 0.702 fΩ m² against the clean form's 0.723.", "The segregation energy counts from the guest as an added atom in the bulk. ", "Fewer than two of the independent searches ended on a form that r²SCAN puts within 0.03 J/m² of this one, so a lower one may well exist.", "Atoms in the middle between the two boundaries lie up to 0.2 Å from the crystal's sites, so the junction is strained where it meets the perfect crystals, and a longer cell may give other values.", "In r²SCAN, PBEsol and LAK: a crystal's potential in the slab strays from its bulk's by over 0.15 eV somewhere, so the slab may be too short."]}, "run_times": ["search for the boundary's low forms, on the learned potentials PET-MAD-XS and PET-MAD, 5 runs: 7,955 to 8,290 s each on 32 vCPUs (AMD EPYC).", "anneals by molecular dynamics, and relaxations with a learned potential, and not DFT, 2 runs (310 to 314 atoms): 569 to 624 s each on one shared H100.", "r²SCAN relaxation of a form of the boundary, in our DFT code, 20 runs (306 to 314 atoms): 13 to 21 s each on one H200.", "r²SCAN single points of the grains' perfect crystals, in our DFT code, 2 runs (2 atoms): 10 to 21 s each on one H200.", "r²SCAN relaxation of the clean boundary, in our DFT code (310 atoms): 15 s on one H200.", "relaxations of the guest in the perfect crystal's holes, on the learned potential PET-MAD (145 atoms): 73 s on 32 vCPUs (AMD EPYC).", "r²SCAN relaxation of the guest in the perfect crystal, in our DFT code (145 atoms): 14 s on one H200.", "r²SCAN single point of the perfect supercell, in our DFT code, 2 runs (144 atoms): 7 to 56 s each on one H200.", "r²SCAN single point of the guest in the perfect crystal, in our DFT code (145 atoms): 77 s on one H200.", "PBEsol relaxation of the bulk, in our DFT code (2 atoms): 6 s on 16 vCPUs (AMD EPYC).", "PBEsol single point of the guest in the perfect crystal, in our DFT code (145 atoms): 37 s on one H200.", "PBEsol single point of the perfect supercell, in our DFT code (144 atoms): 54 s on one H200.", "RPBE relaxation of the bulk, in our DFT code (2 atoms): 6 s on 16 vCPUs (AMD EPYC).", "RPBE single point of the guest in the perfect crystal, in our DFT code (145 atoms): 45 s on one H200.", "RPBE single point of the perfect supercell, in our DFT code (144 atoms): 29 s on one H200.", "r²SCAN single point of the bicrystal with its guests, in our DFT code (306 atoms): 73 s on one H200.", "PBEsol single point of the bicrystal with its guests, in our DFT code (306 atoms): 29 s on one H200.", "PBEsol single points of the grains' perfect crystals, in our DFT code (2 atoms): 18 s on one H200.", "RPBE single point of the bicrystal with its guests, in our DFT code (306 atoms): 31 s on one H200.", "RPBE single points of the grains' perfect crystals, in our DFT code (2 atoms): 11 s on one H200.", "r²SCAN single point of the bicrystal, in our DFT code (310 atoms): 71 s on one H200.", "PBEsol single point of the bicrystal, in our DFT code (310 atoms): 29 s on one H200.", "RPBE single point of the bicrystal, in our DFT code (310 atoms): 30 s on one H200.", "r²SCAN transmission in our DFT code, 3 runs (466 to 470 atoms): 293 to 350 s each on one H200.", "PBEsol transmission in our DFT code, 2 runs (468 to 470 atoms): 267 to 270 s each on one H200.", "LAK transmission in our DFT code, 2 runs (468 to 470 atoms): 378 to 382 s each on one H200.", "r²SCAN relaxation of the boundary with its guests taken out again, in our DFT code (302 atoms): 13 s on one H200."]}